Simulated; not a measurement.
{"formula": "ZnGaAlSe4", "space_group": "I-4", "property": "electronic permittivity and Born charges", "method": {"name": "HSE06 perturbation theory, with the ions held, on the structure from r²SCAN", "program": "dft", "known_error": "In our tests of HSE06 on 19 crystals without moments, the electronic permittivity was typically 2% from the measured one, and at worst 35% too low."}, "notes": ["The indices and the reflectance, at normal incidence, hold well below the gap and above the vibrations, and the polarisability is by Clausius and Mossotti's relation. A single permittivity is a mean over directions, and the single index and the reflectance follow from the mean electronic permittivity. The principal indices are listed lowest first, and the birefringence is their spread.", "Tensors have x along a and y in the plane of a and b, and a Born tensor is that of the atom at its site's listed position, with a row for each direction of the field.", "The structure's stability wasn't tested in HSE06.", "The remaining notes are on the crystal's structure and ground state.", "The gap in r²SCAN is typically 20 to 30% too narrow, by our tests."], "caution": "Some of these results are doubtful; see the notes after them.", "structure": {"cell": {"a": 5.456, "c": 11.304}, "sites": [["Zn", "2a", 0, 0, 0], ["Ga", "2c", 0, 0.5, 0.25], ["Al", "2d", 0, 0.5, 0.75], ["Se", "8g", 0.2343, 0.2373, 0.6211]], "relaxed_in": "r²SCAN", "starting_structure": "a calculated one from the Alexandria database"}, "values": {"electronic_permittivity": 5.98, "refractive_index": 2.44, "principal_refractive_indices": [2.434, 2.449, 2.449], "birefringence": 0.015, "reflectance_below_the_gap": 0.176, "electronic_polarisability_Å3_per_formula_unit": 25.1, "electronic_permittivity_tensor": [[6.0, 0, 0], [0, 6.0, 0], [0, 0, 5.93]], "born_charges_e": [{"site": "Zn", "mean": 2.06, "tensor": [[1.81, -0.1, 0], [0.1, 1.81, 0], [0, 0, 2.56]]}, {"site": "Ga", "mean": 2.62, "tensor": [[2.81, 0.39, 0], [-0.39, 2.81, 0], [0, 0, 2.24]]}, {"site": "Al", "mean": 2.5, "tensor": [[2.76, -0.43, 0], [0.43, 2.76, 0], [0, 0, 1.97]]}, {"site": "Se", "mean": -1.8, "tensor": [[-1.83, 0.61, 0.4], [0.54, -1.86, 0.35], [0.24, 0.29, -1.69]]}]}, "ground_state": {"method": "r²SCAN", "program": "dft", "energy_above_hull_meV_per_atom": 10, "magnetic_order": "none"}, "notes_on_the_results": {"notes": ["Those differ slightly, which adds to the error of any difference between the runs, and can by itself fail a check.", "The field's k-mesh was a little too coarse. So HSE06's response is corrected by two thirds of the change that r²SCAN shows from that mesh to a converged one, since HSE06's electronic permittivity changed by about that share in our tests. Uncorrected, the mean electronic permittivity is 5.77.", "The remaining notes are on the crystal's structure and ground state.", "Another structure of this formula, one from OQMD in space group I-4 too but with its atoms arranged differently, lies 9 meV per atom below the crystal."]}, "run_times": {"this_property": ["HSE06 single point (7 atoms, 32 k-points): 18 s on 16 vCPUs (Intel Xeon).", "HSE06 DFPT permittivity and Born charges with their ground state (7 atoms, 32 k-points): 8.1 min on 16 vCPUs (Intel Xeon).", "r²SCAN DFPT permittivity and Born charges with their ground state (7 atoms, 32 k-points): 95 s on 4 vCPUs (Intel Xeon).", "r²SCAN DFPT permittivity and Born charges with their ground state (7 atoms, 5×5×5 k-mesh, further k-points of its own for the field's response): 19 s on 16 vCPUs (AMD EPYC).", "Together these used 2.4 vCPU-hours."]}}